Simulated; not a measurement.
{"formula": "Sr2HfVO6", "space_group": "C2/m", "property": "magnetic ground state among collinear orders", "method": {"name": "r²SCAN+U (U = 1 eV on V)", "program": "dft", "known_error": "On oxides and halides with a U in our tests, it told rightly whether a magnet has a net moment or is an antiferromagnet in 158 of 184, missed measured ordered moments by 0.3 μB on average, and gave an order to 10 of 11 that really have none. Its competing phases and elements may have used one too. Put on one zero, their energies agreed within 0.13 meV per atom in nine of ten, but about one magnetic run in fifty ended in another state."}, "notes": ["The moments are spins alone, and a site's is that within a sphere whose radius is about 0.4 of its atom's shortest bond.", "The values with spin–orbit coupling rest on a further run, with no atom moved and the spins started along c. All the others leave it out.", "A U can give moments to a compound with one d electron that really has none, as it does the metal SrVO₃, and VO₂, whose ions really pair."], "caution": "Some of these results are doubtful; see the notes after them.", "structure": {"cell": {"a": 7.81, "b": 8.077, "c": 5.576, "beta": 134.39}, "sites": [["Sr", "4g", 0, 0.2492, 0], ["Hf", "2c", 0, 0, 0.5], ["V", "2d", 0, 0.5, 0.5], ["O", "4h", 0, 0.2549, 0.5], ["O", "4i", 0.2183, 0, 0.0109], ["O", "4i", 0.3004, 0, 0.5739]], "relaxed_in": "r²SCAN+U (U = 1 eV on V)", "starting_structure": "a calculated one from the Alexandria database"}, "values": {"magnetic_order": "antiferromagnetic", "kind_of_order_is_decided_in_this_method": true, "net_moment_μB_per_formula_unit": 0.0, "site_moments_μB": {"V": [0.77, -0.77]}, "with_spin_orbit": {"sizes_of_spin_moments_μB": {"V": 0.77}}, "without_it_on_the_same_k_points": {"sizes_of_spin_moments_μB": {"V": 0.78}}, "list_of_orders": [{"order": "the ground state's order (spins opposed in all of the V–V pairs at 5.58 Å and none at 5.62 Å)", "energy_meV_per_magnetic_atom": -7.6}, {"order": "spins opposed in none of the V–V pairs at 5.58 Å and all at 5.62 Å", "energy_meV_per_magnetic_atom": -6.5}, {"order": "spins opposed in half of the V–V pairs at 5.58 Å and half at 5.62 Å", "energy_meV_per_magnetic_atom": -3.4}, {"order": "parallel spins", "energy_meV_per_magnetic_atom": 0}]}, "ground_state": {"method": "r²SCAN+U", "program": "dft", "energy_above_hull_meV_per_atom": 22}, "notes_on_the_results": {"notes": ["By their coarse meshes of k-points, the list's energies can be several meV off.", "The crystal's relaxation began in space group P-1 with 10 atoms in the primitive cell, and ended within 0.03 Å of the higher symmetry of space group C2/m.", "Spins are opposed in all of the V–V pairs at 5.58 Å and in none at 5.62 Å. The spins form alternating (001) layers, 4.0 Å apart.", "This is the lowest state found from seven collinear starts. The list's distances and energies, per V, are from rougher runs with fewer k-points, on the structure relaxed from parallel spins. With the two compared states relaxed and with the full k-points, this state lies 8.0 meV per V below parallel spins. The list leaves out further states, from +1.5 up.", "The electrons with a U may settle in several states, and this is the lowest that a search found in this cell."]}}